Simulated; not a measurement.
{"formula": "MgZn3Se4", "space_group": "P-43m", "property": "barrier to an ion's migration", "of": {"ion": "Mg", "charge": 2, "mechanism": "vacancy", "path": "the easiest"}, "method": {"name": "HSE06 in a supercell, on paths from nudged elastic bands in the learned potential PET-MAD", "program": "The DFT code, with UPET 0.3.1 and ASE 3.30 for the paths", "known_error": "In our tests on 21 barriers of charged defects in insulators, nearly all of them vacancies, HSE06 missed the measured one by 0.16 eV on average and was too low in 17, where r²SCAN missed by 0.13 eV."}, "notes": ["The barrier is the least energy, above the lowest form of one isolated vacancy, at which the hops that were found join into an endless path. The energy to make the vacancy, its binding to other defects, and zero-point motion are left out.", "The supercell has 64 atoms and repeats every 11.5 Å, with the crystal's lattice held. The vacancy is made by removing Mg²⁺, against a uniform background charge, so no polaron goes with it. The lattice is r²SCAN's, and HSE06's own could give another barrier. The potential has no notion of charge, so its own energies may be those of another charge.", "The potential's own values and the size corrections come from structures that the learned potential PET-MAD relaxed and DFT didn't. The potential was trained on r²SCAN, and has no notion of charge.", "Each energy has its own size correction, for the strain between the defect and its periodic copies, which the potential finds in a cell of 256 atoms. By a sum over point charges, the charge's interaction with its copies makes the barrier too high by about 2.0 eV divided by the static permittivity, which wasn't calculated.", "HSE06 samples the supercell's whole zone with one special k-point.", "The search follows a limited number of forms and hops, and can miss a lower path.", "Fixed settings of the search for hops, unless a run says otherwise: BFGS relaxes the defect's forms to 0.015 eV/Å or for 150 steps, whichever comes first. A band starts with 5 to 9 images between its ends, and has springs of 1 eV/Å² and the improved tangent. FIRE moves it to 0.3 eV/Å or for 25 steps, and then, with its top image climbing and looser limits for the others, to 0.04 eV/Å or for 80 steps. A band that passes a resting place is split there. A top image that hasn't settled is then moved on its own, by BFGS. A hop is given up if its ends relax to other places, if over 0.12 eV/Å is left on its top image, or if an atom jumps over 2.2 Å between images. In a larger cell BFGS relaxes each form and saddle to 0.01 eV/Å or for 110 steps, with a saddle kept from moving along its band. Any band still running 120 minutes into the search is stopped, and so is any relaxation at 180 minutes.", "Fixed settings of DFT's correction of a hop: it takes up to 10 quasi-Newton steps, which start from the potential's force constants and move no atom over 0.2 Å. They end once the next is predicted to change the energy by under 0.02 eV, or 0.06 after the last that is allowed, and that change is added. A saddle whose first forces reach 0.15 eV/Å (rms) is also tested by a step off it, if any step is left. HSE06 takes its own such steps after the semilocal functional's, from that one's geometry and force constants wherever it has settled the cell.", "The remaining notes are on the crystal's structure and ground state.", "The gap in r²SCAN is typically 20 to 30% too narrow, by our tests."], "caution": "Some of these results are doubtful; see the notes after them.", "structure": {"cell": {"a": 5.738}, "sites": [["Mg", "1a", 0, 0, 0], ["Zn", "3c", 0, 0.5, 0.5], ["Se", "4e", 0.2562, 0.2562, 0.2562]], "relaxed_in": "r²SCAN", "starting_structure": "an ordered model of a disordered alloy, made by putting other elements into a structure from the Materials Project or the Crystallography Open Database and relaxing it with the learned potential PET-OMat"}, "values": {"barrier_by_its_own_sites_alone_eV": 1.65, "path_crosses_the_crystal": "in all three directions", "hops_calculated_in_DFT": [{"between": "two Mg sites", "length_Å": 5.74, "direction": "along ⟨100⟩", "saddle_above_the_lowest_form_eV": 1.65}], "neighbours_of_the_moving_ion": {"at_the_limiting_saddle": "2 Se at 2.42 Å, 2 more Se at 2.94 to 3.01 Å and 4 Zn at 3.13 to 3.19 Å", "nearest_other_atom_there": "Se at 3.62 Å", "nearest_Se_there_had_they_not_moved": "2.12 Å", "nearest_Se_when_it_is_on_its_lattice_site": "4 at 2.55 Å"}, "size_correction_in_the_barrier_eV": -0.2, "by_the_learned_potential_alone": {"barrier_by_its_own_sites_alone_eV": 1.72, "energies_along_the_limiting_hop_without_size_correction_eV": [0.0, 0.24, 0.92, 1.69, 1.91, 1.88, 1.92, 1.56, 0.55, 0.12, 0.0], "limiting_hop_bows_by_Å": 0.0}}, "ground_state": {"method": "r²SCAN", "program": "dft", "energy_above_hull_meV_per_atom": 14, "magnetic_order": "none"}, "notes_on_the_results": {"notes": ["Only hops between Mg's own sites were tried, and the limiting one is 5.74 Å long, while Zn has like sites 4.06 Å from them. A path by way of those is probably lower, so this needn't be Mg's real barrier. In three zinc-blende alloys, an ion's barrier by such long hops was 1.7 to 2.3 times that by short ones, at a composition where it had most of the sites.", "In the potential, and before any correction for the cell's size, the limiting hop has a resting place on the way, 0.04 eV below the saddle.", "For comparison, r²SCAN by the DFT code puts the limiting saddle 1.66 eV above the same form of the vacancy, with the same correction for the cell's size, where HSE06 has 1.65. The semilocal functional's forces were already small for the vacancy, which it left as the potential had relaxed it.", "On the vacancy as the potential had relaxed it, HSE06 found forces of 0.08 eV/Å (rms), and took 1 step, which moved atoms by up to 0.04 Å. On the saddle as r²SCAN had relaxed it, HSE06 found forces of 0.05 eV/Å (rms), so small that the gain from relaxing was only estimated.", "In the supercell the potential has 1.92 eV for the saddle that limits its own easiest path, and on the same structures, with no atom moved, a second potential, PET-OMat, has 1.74 eV."]}, "run_times": {"this_property": ["HSE06 single point, 4 runs: from 10 s (8 atoms, 32 k-points) to 83 s (63 atoms, 1 k-point, charged cell) on 16 vCPUs (AMD EPYC), summing to 3.9 min.", "r²SCAN single point, 4 runs: from 4 s (8 atoms, 32 k-points) to 38 s (63 atoms, 1 k-point, charged cell) on 4 vCPUs (AMD EPYC), summing to 1.9 min.", "The learned potential PET-MAD, relaxations and nudged elastic bands for a vacancy's hops (63 atoms, at least 2 paths, minima and saddles relaxed again with 255 atoms): 2.7 min on 16 vCPUs (Intel Xeon).", "The learned potential PET-MAD, finite-difference Hessian to precondition DFT's steps, 2 runs (63 atoms): 56 to 63 s each on 4 vCPUs (AMD EPYC).", "Together these used 2.0 vCPU-hours."]}}